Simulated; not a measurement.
{"formula": "Zr2Ni3AuAl2", "space_group": "P3m1", "property": "relaxed structure and formation energy", "method": {"name": "r²SCAN", "program": "our DFT code", "known_error": "On alloys and other crystals with few anions or none in our tests, it missed measured formation enthalpies by 0.05 eV per atom and volumes by 1.5% on average. Its competing phases and elements may have used any of our builds. Put on one zero, their energies agreed within 0.13 meV per atom in nine of ten, but about one magnetic run in fifty ended in another state."}, "notes": ["A learned potential took the relaxation's first steps, and DFT finished it. No distortion of lower symmetry was looked for, except any that an order of spins or orbitals brings, so the crystal may be unstable against one.", "The values with spin–orbit coupling rest on a further run, with no atom moved. All the others leave it out. In our tests on six compounds, our DFT code and VASP differed by 0.01 eV per atom on average in the coupling's effect on the formation energy.", "The hull is built from a list of measured and predicted phases of these elements, in the same method. Most of those were relaxed by a learned potential and then loosely by DFT, which in a few left the potential's cell as it was.", "In our tests the cohesive energies of 22 transition metals missed by 0.4 eV per atom on average, and a compound carries its elements' errors in proportion.", "The states at the Fermi level are averaged over about 0.1 eV.", "A label such as Zr1 counts that element's sites, in the structure's order.", "The formation energy is relative to ω-Zr (lower in r²SCAN than its usual form), ferromagnetic fcc Ni, fcc Au and fcc Al.", "Our list of phases has no other structure of this formula, so none was compared."], "structure": {"cell": {"a": 4.16, "c": 8.247}, "sites": [["Zr", "1a", 0, 0, 0], ["Zr", "1b", "1/3", "2/3", 0.4712], ["Ni", "1a", 0, 0, 0.3144], ["Ni", "1a", 0, 0, 0.643], ["Ni", "1b", "1/3", "2/3", 0.1537], ["Au", "1b", "1/3", "2/3", 0.8202], ["Al", "1c", "2/3", "1/3", 0.2389], ["Al", "1c", "2/3", "1/3", 0.7002]], "relaxed_in": "r²SCAN", "before_relaxation": {"source": "a calculated one from the Open Quantum Materials Database", "space_group": "P3m1", "cell": {"a": 4.195, "c": 8.295}, "sites": [["Zr", "1a", 0, 0, 0], ["Zr", "1b", "1/3", "2/3", 0.47], ["Ni", "1a", 0, 0, 0.3144], ["Ni", "1a", 0, 0, 0.6415], ["Ni", "1b", "1/3", "2/3", 0.1527], ["Au", "1b", "1/3", "2/3", 0.8201], ["Al", "1c", "2/3", "1/3", 0.2386], ["Al", "1c", "2/3", "1/3", 0.6953]]}}, "values": {"formation_energy_eV_per_atom": -0.649, "energy_above_hull_meV_per_atom": 6, "cohesive_energy_eV_per_atom": 5.14, "band_gap_eV": 0.0, "states_at_fermi_level_per_eV_per_atom": 0.28, "unenhanced_sommerfeld_coefficient_mJ_per_K2_per_mol_of_atoms": 0.67, "density_g_per_cm3": 8.19, "volume_Å3_per_atom": 15.45, "magnetic_order": "none", "formation_energy_with_spin_orbit_eV_per_atom": -0.663, "band_gap_with_spin_orbit_eV": 0.0, "states_at_fermi_level_with_spin_orbit_per_eV_per_atom": 0.29, "dimensions_of_bonding": 3, "is_polar": true, "nearest_neighbours_Å": {"Ni–Al": 2.45, "Zr–Ni": 2.59, "Au–Al": 2.6}, "neighbours": {"Zr1": "5 Ni (1 at 2.59, 3 at 2.72 and 1 at 2.94 Å), 3 Au at 2.82 Å and 3 Al at 3.11 Å", "Zr2": "7 Ni (1 at 2.62, 3 at 2.73 and 3 at 2.79 Å), 1 Au at 2.88 Å and 6 Al (3 at 3.06 and 3 at 3.07 Å)", "Ni1": "3 Al at 2.48 Å, 4 Zr (1 at 2.59 and 3 at 2.73 Å) and 4 Ni (1 at 2.71 and 3 at 2.74 Å)", "Ni2": "3 Al at 2.45 Å, 1 Ni at 2.71 Å, 4 Zr (3 at 2.79 and 1 at 2.94 Å) and 3 Au at 2.81 Å", "Ni3": "3 Al at 2.50 Å, 4 Zr (1 at 2.62 and 3 at 2.72 Å), 3 Ni at 2.74 Å and 1 Au at 2.75 Å", "Au": "3 Al at 2.60 Å, 4 Ni (1 at 2.75 and 3 at 2.81 Å) and 4 Zr (3 at 2.82 and 1 at 2.88 Å)", "Al1": "6 Ni (3 at 2.48 and 3 at 2.50 Å) and 6 Zr (3 at 3.07 and 3 at 3.11 Å)", "Al2": "3 Ni at 2.45 Å, 3 Au at 2.60 Å and 3 Zr at 3.06 Å"}, "shortest_distances_of_other_pairs_Å": {"Al–Al": 3.8}, "lowest_mixture_of_other_formulas": [{"formula": "Ni2ZrAl", "space_group": "P6_3/mmc", "share_of_atoms": 0.583, "formation_energy_eV_per_atom": -0.639, "structure_is_from": "OQMD"}, {"formula": "Zr7Au10", "space_group": "Cmce", "share_of_atoms": 0.177, "formation_energy_eV_per_atom": -0.652, "structure_is_by_analogy": true}, {"formula": "NiAl", "space_group": "Pm-3m", "share_of_atoms": 0.146, "formation_energy_eV_per_atom": -0.676, "structure_is_from": "the Materials Project"}, {"formula": "Zr3NiAu2Al3", "space_group": "P-62m", "share_of_atoms": 0.094, "formation_energy_eV_per_atom": -0.721, "structure_is_from": "OQMD"}], "energy_above_that_mixture_meV_per_atom": 6}, "notes_on_the_results": {"notes": ["No lower state came from starting with parallel spins."]}, "run_times": {"relaxation_and_ground_state": ["The learned potential PET-OMat, first guess at the structure, which DFT may not use (8 atoms): 10 s on 4 vCPUs (AMD EPYC).", "Our DFT code, r²SCAN single point, 5 runs (8 atoms): from 9 s (375 k-points, light settings) to 28 s (882 k-points) on 4 vCPUs (AMD EPYC), summing to 99 s.", "Our DFT code, r²SCAN relaxation (8 atoms, 375 k-points, 5 steps): 10 s on 16 vCPUs (AMD EPYC).", "Our DFT code, r²SCAN single point with band energies (8 atoms, 450 k-points, bands at 212 k-points): 15 s on 16 vCPUs (AMD EPYC).", "Our DFT code, r²SCAN single point with density of states (8 atoms, 196 k-points, 1,568-point k-mesh for the density of states): 22 s on 4 vCPUs (AMD EPYC).", "Our DFT code, r²SCAN+SOC single point with density of states (8 atoms, 196 k-points, 1,568-point k-mesh for the density of states): 22 s on 16 vCPUs (AMD EPYC).", "Together these used 21 vCPU-minutes."]}}